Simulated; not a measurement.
{"property": "how strain changes a hop's barrier", "host": "bcc Ta", "formula": "Ta", "defect": "W on a site of Ta paired with a vacancy of Ta", "symbol": "W_Ta–v_Ta", "method": "Plane-wave PAW DFT, in a supercell of 128 sites with 4×4×4 k-points, Methfessel–Paxton smearing of 0.2 eV and the defect's own symmetry, at 0 K and without vibrations, dispersion or spin–orbit coupling. The starts are the lowest form and the highest saddle of the lowest path for long-range travel that a search with elastic bands had found in r²SCAN, without strain and with an older build. That path keeps the vacancy within 4.7 Å of the guest. PBEsol relaxed the atoms to 0.005 eV/Å without strain, and to 0.01 at each strain of the series. The saddle, to twice those forces, came from a minimum-mode search on 2×2×2 k-points that tested its curvature and order once but not its ends, and was mostly followed by relaxations across that mode and our own Newton steps along it. r²SCAN and RPBE each moved the atoms again, without strain. Each method has its own lattice and elastic constants, and its cutoff's middle is 390 eV in PBEsol, 450 eV in r²SCAN and 390 eV in RPBE. Each relaxed cell was searched for lower electronic states of that symmetry. A strained one starts from the unstrained structure and magnetic order, so another form may come lower under strain. Dipoles come from the stress less the perfect supercell's, averaged over the defect's own symmetry.", "known_error": "This kind missed its check against measurements. The main methods missed five measured migration volumes, all small and four of them in metals, by 93% of their mean size on average, and one in its sign. PBEsol came within 15% on average of ten activation volumes of diffusion in Cu, Ag, Au and Al, but those are mostly the vacancy's formation. Five interstitials' anisotropies at rest in bcc metals came within 4% on average, though four were measured only as one range. No compound or saddle's anisotropy was checked. The k-mesh suits the barrier and the migration volume, in which its error mostly cancels, but is coarse for each state's own relaxation volume and dipole. ", "definitions": "Strain and stress are positive in tension. The conventional cell's a lies along x and its b in the plane of x and y, and tensors are listed as xx, yy, zz, yz, xz and xy. The elastic dipole is minus the formation energy's slope in the strain, with the atoms' chemical potentials fixed. The relaxation volume is that energy's slope in the pressure, where 1 Å³ is 6.24 meV/GPa. It's the crystal's change of volume at a fixed number of sites. An atom's listed neighbours are only its nearest, and may leave out bonds that are over about a tenth longer. So these volumes and the series leave out the new site that a vacancy's atom may take elsewhere, which its formation volume and enthalpy would include. The barrier is the saddle's energy over the lowest form's, which needn't lie beside it, and leaves out the defect's formation. The migration dipole is the saddle's less the mean over the lowest form's orientations, and a positive migration volume means that pressure raises the barrier. Under biaxial strain the crystal is a film on the named plane with a free face, and under uniaxial stress a bar along the named direction with free sides, both by linear elasticity. Slopes are for the printed orientation under each equivalent plane or direction. The series takes at each sign the one that lowers the energy most, as if the defect could turn, and does so for the form and the saddle separately, so it gives the easiest copy of this hop, which needn't be enough for long-range travel. The barrier's slopes hold only while a strain splits the lowest form's orientations by less than kT.", "notes": [], "host_crystal": {"space_group": "Im-3m", "a_b_c_Å": {"PBEsol": [3.281, 3.281, 3.281], "r²SCAN": [3.304, 3.304, 3.304], "RPBE": [3.339, 3.339, 3.339]}, "volume_per_atom_Å3": {"PBEsol": 17.65, "r²SCAN": 18.04, "RPBE": 18.61}, "bulk_modulus_GPa": {"PBEsol": 206, "r²SCAN": 201, "RPBE": 186}, "elastic_constants_in_PBEsol_GPa": {"C11": 286, "C12": 166, "C44": 77}}, "lowest_form": {"structure_in_PBEsol": {"point_group_within_0.04_Å": "4mm", "in_words": "One W has 8 Ta at 2.77 to 2.79 Å, and lies on a site of Ta, which in the perfect crystal has 8 neighbours at a mean 2.84 Å. A site of Ta, which in the perfect crystal has 8 neighbours at a mean 2.84 Å, is empty, with 8 Ta at 2.68 to 2.70 Å from its middle.", "nearest_atoms_Å": ["W -1.66 0.00 0.00", "Ta 3.20 1.55 -1.55", "Ta 3.20 1.55 1.55", "Ta 3.20 -1.55 -1.55", "Ta 3.20 -1.55 1.55", "Ta 0.07 1.54 -1.54", "Ta 0.07 1.54 1.54", "Ta 0.07 -1.54 -1.54", "Ta 0.07 -1.54 1.54", "Ta -3.21 -1.62 -1.62", "Ta -3.21 -1.62 1.62", "Ta -3.21 1.62 -1.62", "Ta -3.21 1.62 1.62"]}, "Bader_charges_and_volumes_in_PBEsol": "W -0.86 e and 20.0 Å³", "elastic_dipole_eV": {"PBEsol": [-13.3, -12.7, -12.7, 0.0, 0.0, 0.0], "r²SCAN": [-13.8, -12.8, -12.8, 0.0, 0.0, 0.0], "RPBE": [-13.0, -12.2, -12.2, 0.0, 0.0, 0.0]}, "relaxation_volume_Å3": {"PBEsol": -10.0, "r²SCAN": -10.5, "RPBE": -10.7}}, "saddle": {"structure_in_PBEsol": {"point_group_within_0.04_Å": "-3m", "in_words": "One W lies between the sites, with 6 Ta at 2.74 Å. A site of Ta, which in the perfect crystal has 8 neighbours at a mean 2.84 Å, is empty, with 7 Ta at 2.68 to 2.83 Å from its middle. A second has the same distances.", "nearest_atoms_Å": ["W 0.00 0.00 0.00", "Ta -2.36 -2.36 -0.73", "Ta 2.36 -0.73 -2.36", "Ta 2.36 2.36 0.73", "Ta 0.73 -2.36 2.36", "Ta -0.73 2.36 -2.36", "Ta -2.36 0.73 2.36", "Ta -2.39 -2.39 2.39", "Ta 2.39 2.39 -2.39", "Ta 2.50 -0.79 0.79", "Ta -2.50 0.79 -0.79", "Ta -0.79 2.50 0.79", "Ta 0.79 0.79 2.50", "Ta 0.79 -2.50 -0.79", "Ta -0.79 -0.79 -2.50"]}, "Bader_charges_and_volumes_in_PBEsol": "W -0.63 e and 22.3 Å³", "elastic_dipole_eV": {"PBEsol": [-12.0, -12.0, -12.0, 0.8, 0.8, -0.8], "r²SCAN": [-12.2, -12.2, -12.2, 0.3, 0.3, -0.3], "RPBE": [-11.3, -11.3, -11.3, 0.4, 0.4, -0.4]}, "relaxation_volume_Å3": {"PBEsol": -9.3, "r²SCAN": -9.7, "RPBE": -9.7}}, "hop": {"largest_moves_between_its_ends": "W by (1.6, 1.6, -1.6) Å", "barrier_eV": {"PBEsol": 1.45, "r²SCAN": 1.57, "RPBE": 1.4}, "migration_dipole_eV": {"PBEsol": [0.9, 0.9, 0.9, 0.8, 0.8, -0.8], "r²SCAN": [1.0, 1.0, 1.0, 0.3, 0.3, -0.3], "RPBE": [1.1, 1.1, 1.1, 0.4, 0.4, -0.4]}, "migration_volume_Å3": {"PBEsol": 0.7, "r²SCAN": 0.8, "RPBE": 1.0}, "slopes_of_the_barrier": {"meV_per_%_of_biaxial_strain": {"(1 1 0), (1 0 -1), (0 1 -1)": {"PBEsol": -26, "r²SCAN": -15, "RPBE": -19}, "(1 -1 0), (1 0 1), (0 1 1)": {"PBEsol": 8, "r²SCAN": -4, "RPBE": -4}}, "meV_per_%_of_strain_under_uniaxial_stress": {"[1 0 0], [0 1 0], [0 0 1]": {"PBEsol": -2, "r²SCAN": -2, "RPBE": -3}}}, "classical_rates_with_an_assumed_prefactor_of_1e13_per_s": {"at_400_°C": {"log10_of_hops_per_s": {"PBEsol": 2.1, "r²SCAN": 1.3, "RPBE": 2.5}, "factor_at_1_GPa_of_pressure": {"PBEsol": 0.92, "r²SCAN": 0.92, "RPBE": 0.9}, "range_of_the_methods_in_decades": 1.2}}}, "agreement_of_the_methods": "Each of the defect's volumes and slopes has 3 methods. Of the 5 that aren't close to zero, they differ on the sign of 1 (the biaxial slope for the barrier on (1 -1 0)), and their range is a median 25% of the largest size.", "series_in_PBEsol": {"hydrostatic_pressure": {"volume_change_%": [-1.5, 0.0, 1.5], "pressure_GPa": [3.18, 0.0, -3.0], "lowest_form": {"mean_distance_from_W_to_its_8_nearest_Ta_Å": [2.764, 2.776, 2.788], "mean_distance_from_an_empty_site_of_Ta_to_its_neighbours_Å": [2.67, 2.688, 2.707]}, "saddle": {"mean_distance_from_W_to_its_6_nearest_Ta_Å": [2.73, 2.742, 2.754], "mean_distance_from_an_empty_site_of_Ta_to_its_neighbours_less_any_that_has_left_its_site_Å": [2.734, 2.749, 2.765]}, "barrier_eV": [1.467, 1.454, 1.439]}, "biaxial_strain_on_(1 1 0)_unless_another_is_named": {"strain_%": [-2.0, -1.0, 0.0, 1.0, 2.0], "stress_GPa": [-6.45, -3.11, 0.0, 2.81, 5.25], "volume_change_per_unit_strain": 0.96, "lowest_form": {"plane": ["(0 1 -1)", "(0 1 -1)", null, "(1 1 0)", "(1 1 0)"], "mean_distance_from_W_to_its_8_nearest_Ta_Å": [2.759, 2.767, 2.776, 2.784, 2.791], "mean_distance_from_an_empty_site_of_Ta_to_its_neighbours_Å": [2.659, 2.674, 2.688, 2.698, 2.707]}, "saddle": {"plane": ["(1 -1 0)", "(1 -1 0)", null, "(1 1 0)", "(1 1 0)"], "mean_distance_from_W_to_its_6_nearest_Ta_Å": [2.742, 2.741, 2.742, 2.757, 2.774], "mean_distance_from_an_empty_site_of_Ta_to_its_neighbours_less_any_that_has_left_its_site_Å": [2.738, 2.744, 2.749, 2.766, 2.781]}, "barrier_eV": [1.419, 1.442, 1.454, 1.415, 1.352]}, "uniaxial_stress_along_[1 0 0]_unless_another_is_named": {"strain_%": [-1.0, 0.0, 1.0], "stress_GPa": [-1.66, 0.0, 1.61], "volume_change_per_unit_strain": 0.26, "lowest_form": {"direction": ["[1 0 0]", null, "[0 1 0]"], "mean_distance_from_W_to_its_8_nearest_Ta_Å": [2.773, 2.776, 2.778], "mean_distance_from_an_empty_site_of_Ta_to_its_neighbours_Å": [2.683, 2.688, 2.69]}, "saddle": {"mean_distance_from_W_to_its_6_nearest_Ta_Å": [2.74, 2.742, 2.744], "mean_distance_from_an_empty_site_of_Ta_to_its_neighbours_less_any_that_has_left_its_site_Å": [2.746, 2.749, 2.752]}, "barrier_eV": [1.457, 1.454, 1.449]}}, "run_times": ["PBEsol relaxation and search for lower states of the perfect supercell, in the DFT code (128 atoms): 106 s on 32 vCPUs (AMD EPYC).", "PBEsol relaxation and search for lower states, in the DFT code (127 atoms): 847 s on 32 vCPUs (Intel Xeon).", "PBEsol relaxations and searches for lower states under strain of the perfect supercell, in the DFT code, 6 runs (128 atoms): 295 to 1,106 s each on 32 vCPUs (AMD EPYC, Intel Xeon).", "PBEsol relaxations and searches for lower states under strain, in the DFT code, 3 runs (127 atoms): 1,074 to 2,956 s each on 32 vCPUs (AMD EPYC, Intel Xeon).", "PBEsol saddle search, in the DFT code (127 atoms): 723 s on 32 vCPUs (AMD EPYC).", "PBEsol saddle search and search for lower states, in the DFT code (127 atoms): 744 s on 32 vCPUs (Intel Xeon).", "PBEsol saddle searches and searches for lower states under strain, in the DFT code, 3 runs (127 atoms): 1,384 to 4,123 s each on 32 vCPUs (AMD EPYC, Intel Xeon).", "r²SCAN relaxation and search for lower states of the perfect supercell, in the DFT code (128 atoms): 153 s on 32 vCPUs (AMD EPYC).", "r²SCAN relaxation and search for lower states, in the DFT code (127 atoms): 1,873 s on 32 vCPUs (Intel Xeon).", "r²SCAN saddle search and search for lower states, in the DFT code (127 atoms): 1,041 s on 32 vCPUs (Intel Xeon).", "RPBE relaxation and search for lower states of the perfect supercell, in the DFT code (128 atoms): 99 s on 32 vCPUs (AMD EPYC).", "RPBE relaxation and search for lower states, in the DFT code (127 atoms): 1,032 s on 32 vCPUs (Intel Xeon).", "RPBE saddle search and search for lower states, in the DFT code (127 atoms): 1,063 s on 32 vCPUs (Intel Xeon)."]}